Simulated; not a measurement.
{"formula": "MgGeTeO6", "space_group": "P-31c", "property": "refractive index and optical absorption", "method": {"name": "r²SCAN by independent particles, moved to HSE06's gap, without excitons, local fields, phonons or spin–orbit coupling", "program": "dft", "known_error": "In our tests on 54 crystals with direct gaps over 1.2 eV, it missed the refractive index measured below the gap by 3% on average, while Abbe numbers were about a quarter too high, and absorption near the edge was often only half the measured."}, "notes": ["If p, d or f levels of Te form a band edge, spin–orbit coupling mixes them, which can brighten a weak or forbidden transition, though not one that parity forbids, and can shrink the spread between polarisations.", "The remaining notes are on the crystal's structure and ground state.", "The gap in r²SCAN is typically 20 to 30% too narrow, by our tests."], "values": {"refractive_index_at_long_wavelengths": 1.84, "electronic_permittivity": 3.38, "refractive_index_at_589_nm": 1.86, "refractive_index_at_589_nm_by_polarisation": {"across c": 1.89, "along c": 1.81}, "birefringence_at_long_wavelengths": 0.082, "birefringence_at_589_nm": 0.085, "abbe_number": 51, "onset_of_direct_absorption_at_1_per_μm_eV": 4.93, "onset_above_band_gap_eV": 0.2, "onset_of_direct_absorption_at_10_per_μm_eV": 5.81, "direct_absorption_at_589_nm_per_μm": 0, "efficiency_of_an_ideal_solar_cell_0.5_μm_thick_by_direct_absorption_percent": 0.0}, "structure": {"cell": {"a": 4.969, "c": 9.096}, "sites": [["Mg", "2b", 0, 0, 0], ["Ge", "2c", "1/3", "2/3", 0.25], ["Te", "2d", "2/3", "1/3", 0.25], ["O", "12i", 0.0045, 0.359, 0.1354]], "relaxed_in": "r²SCAN", "starting_structure": "a calculated one from the Alexandria database"}, "ground_state": {"method": "r²SCAN", "program": "dft", "energy_above_hull_meV_per_atom": 0, "magnetic_order": "none"}, "notes_on_the_results": {"notes": ["Every transition is moved up by 1.18 eV, which makes the least direct gap 4.83 eV, as in HSE06. The band gap in HSE06 is 4.73 eV, and without phonons nothing is absorbed between the two.", "The transition across r²SCAN's least direct gap, at Γ, is weak: its Kane energy 2|p|²/m is 0.01 eV, as a mean over polarisations (0.02 across c and 0.00 along c). That is summed over the 2 transitions within about 0.03 eV of the lowest. The first transition at that point whose mean Kane energy is 1 eV or more lies 0.05 eV higher.", "Some polarisation reaches 1 per μm at 4.88 eV, and at 5.31 eV all of them do, a spread of 0.43 eV. By axis, it is first reached at 5.31 eV across c and 4.88 eV along c.", "Up to 12 eV, the mean ε₂, smoothed, has peaks of 1.7 at 7.3 eV and 7.0 at 11.2 eV.", "The onsets share the error of HSE06's gap. In our tests on crystals other than halides to which it gave 4 to 6 eV, HSE06 missed 14 measured band gaps by 0.4 eV on average, nearly always too narrow, and 28 edges of absorption by as much, either way."]}, "run_times": {"this_property": ["HSE06 single point with band energies (18 atoms, 32 k-points, bands at 3 k-points): 19 s on 16 vCPUs (Intel Xeon 6975P-C).", "r²SCAN single point with independent-particle optics, 2 runs (18 atoms, 108 k-points): 13 s (1 k-point for the optics, 29 empty bands) and 9.7 min (47 empty bands) on 4 vCPUs (AMD EPYC).", "Together these used 45 vCPU-minutes."]}}